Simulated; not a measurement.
{"formula": "CePaTe4", "space_group": "Imm2", "property": "electric field gradients and quadrupole couplings", "method": {"name": "r²SCAN+rVV10", "program": "dft", "known_error": "In our tests on 74 crystals, none a known magnet or with a U, 83 quadrupole couplings lay typically 10% from the measured ones, but small ones can be far off, and in four salts with nearly degenerate d orbitals Fe's Mössbauer splittings were mostly 1.6 to 3 times too large."}, "notes": ["The gradients are for atoms at rest. Vzz is the tensor's principal value of largest size. A site's number counts its element's sites in the structure's order.", "Spin–orbit coupling is left out, which can move the gradients at and beside Ce, Pa and Te. In our tests it moved some heavy elements' by next to nothing, and Bi's in Bi₂Se₃ by over half.", "The gradients are those of the magnetic state, whose order, uneven filling of the orbitals or slight distortion can give a site a gradient or an asymmetry that the structure's symmetry forbids. Where it makes a site's atoms differ, the largest is given.", "The remaining notes are on the crystal's structure and ground state.", "Few compounds of Pa have been made, so a missing competing phase is likelier than usual.", "r²SCAN leaves the 4f electron of trivalent Ce at the Fermi level, which can make an insulator a metal. A partly filled 4f shell has several states in r²SCAN, and a calculation can end in one that is up to 0.1 eV per atom above the lowest.", "A partly filled 5f shell has several states in r²SCAN, and a calculation can end in one that is up to 0.1 eV per atom above the lowest, with another gap and another ranking of the magnetic orders. In our tests, r²SCAN's volumes for metals with moments on uranium, plutonium or americium ran from 6% too small to 15% too large.", "The ground state's moments on protactinium are the spins alone, without the orbital moments that spin–orbit coupling brings. The real moments on protactinium, and their order, may be quite different, and in many such metals they vanish.", "DFT can miss strong correlation in the 5f bands of protactinium, so the real states at the Fermi level may be quite different.", "r²SCAN+rVV10 can give a metal moments that are too large, or that the real one lacks, and can choose the wrong order."], "caution": "Some of these results are doubtful; see the notes after them.", "values": {"sites": {"Ce": {"Vzz_1e21_V_per_m2": null}, "Pa": {"Vzz_1e21_V_per_m2": null}, "Te1": {"Vzz_1e21_V_per_m2": 9.35, "asymmetry": 0.85, "Vzz_axis": "along b"}, "Te2": {"Vzz_1e21_V_per_m2": 2.02, "asymmetry": 0.97, "Vzz_axis": "along b"}, "Te3": {"Vzz_1e21_V_per_m2": 34.4, "asymmetry": 0.2, "Vzz_axis": "along b (towards a neighbouring Te)"}}}, "structure": {"cell": {"a": 4.22, "b": 6.191, "c": 14.406}, "sites": [["Ce", "2a", 0, 0, 0], ["Pa", "2a", 0, 0, 0.2736], ["Te", "2b", 0, 0.5, 0.3361], ["Te", "2b", 0, 0.5, 0.9297], ["Te", "4d", 0, 0.2514, 0.6427]], "relaxed_in": "r²SCAN+rVV10", "starting_structure": "a guess, made by putting other elements into another crystal's structure, and relaxing or resizing it with learned potentials"}, "ground_state": {"method": "r²SCAN+rVV10", "program": "dft", "energy_above_hull_meV_per_atom": 0, "magnetic_order": "ferromagnetic", "kind_of_order_is_decided_in_this_method": false}, "notes_on_the_results": {"notes": ["In 10²¹ V/m², Vzz comes out as +3.45 (asymmetry 0.86) at Ce and +23.8 (asymmetry 0.29) at Pa. That isn't given as a value, since the f shell may be partly filled, and this calculation can't be relied on for which of its orbitals are filled.", "At Te3, a coarser mesh of k-points changes the gradient by 7%.", "By Löwdin's projections, Te1's p orbital along the axis of Vzz holds 1.42 electrons, and the two across it 1.50 each on average; Te2's p orbital along the axis of Vzz holds 1.46 electrons, and the two across it 1.46 each on average; Te3's p orbital along the axis of Vzz holds 1.25 electrons, and the two across it 1.48 each on average. These counts move charge from anions to cations, so they compare only between sites with like neighbours, and to about 0.03 electron. In our tests such counts followed large changes of a gradient, but not always those of about 10%.", "Where the asymmetry is near 1, Vzz's sign and axis say little.", "The remaining notes are on the crystal's structure and ground state.", "The magnetic order is undecided, since an order that lay near or below parallel spins in rougher runs has no final run on this structure."]}, "run_times": {"this_property": ["r²SCAN+rVV10 single point with electric field gradients, 2 runs (12 atoms, spin-polarised): 5.5 min (240 k-points) and 9.1 min (576 k-points) on 16 vCPUs (AMD EPYC).", "r²SCAN+rVV10 single point (12 atoms, 240 k-points, spin-polarised): 15 min on 16 vCPUs (Intel Xeon).", "Together these used 7.8 vCPU-hours."]}}